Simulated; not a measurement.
{"formula": "Hg3SbI3", "space_group": "Pm", "property": "Bader charges", "method": {"name": "r²SCAN+rVV10, with Bader's analysis of the density", "program": "our DFT code", "known_error": "In our tests on over 100 crystals, our DFT code's and VASP's mean charges of an element differed by 0.01 e in the median, and by about 0.3 e at most, in perchlorates, where our DFT code's match a calculation with all the electrons."}, "notes": ["Sites are numbered by element in the order of the structure's list, and are given only where an element's atoms differ by 0.05 e or more.", "A Bader charge is not an oxidation state: in a salt it's usually smaller, and in an alloy it also counts how the atoms share the space.", "Our own script averages the atoms' charges, and gives any maximum of the density on a bond between two like atoms of a non-metal or metalloid to those atoms.", "The values leave out spin–orbit coupling."], "caution": "The crystal's structure or ground state is in some doubt; see the notes after the results.", "values": {"mean_charges_e": {"Hg": 0.21, "Sb": 0.4, "I": -0.34}, "charges_of_unlike_sites_e": {"Hg1": 0.26, "Hg2": 0.23, "Hg3": 0.13, "I1": -0.2, "I2": -0.44, "I3": -0.39}, "mean_basin_volumes_Å3": {"Hg": 28.7, "Sb": 30.1, "I": 48.0}}, "structure": {"cell": {"a": 7.464, "b": 4.922, "c": 7.295, "beta": 102.15}, "sites": [["Hg", "1a", 0, 0, 0], ["Hg", "1a", 0.4516, 0, 0.8821], ["Hg", "1b", 0.6813, 0.5, 0.3278], ["Sb", "1a", 0.7242, 0, 0.1841], ["I", "1a", 0.1105, 0, 0.649], ["I", "1b", 0.2361, 0.5, 0.1675], ["I", "1b", 0.6461, 0.5, 0.709]], "relaxed_in": "r²SCAN+rVV10", "starting_structure": "a calculated one from the Alexandria database"}, "ground_state": {"method": "r²SCAN+rVV10", "program": "our DFT code", "energy_above_hull_meV_per_atom": 39, "magnetic_order": "none"}, "notes_on_the_results": {"notes": ["The remaining notes are on the crystal's structure and ground state.", "The crystal's relaxation moved far from the starting structure.", "At its size, the gap in r²SCAN+rVV10 is typically 20 to 40% too narrow, by our tests, and can be under half the real one."]}, "run_times": {"this_property": ["Our DFT code, r²SCAN+rVV10 single point with Bader charges (7 atoms, 150 k-points): 69 s on 4 vCPUs (Intel Xeon)."]}}